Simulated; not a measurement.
{"formula": "Bi2PuO6", "space_group": "Immm", "property": "band gap", "method": {"name": "HSE06, without phonons or spin–orbit coupling", "program": "dft", "known_error": "In our tests HSE06 left no gap in two magnets that are measured to have one of about 1 eV or more."}, "notes": ["The calculation keeps the crystal's symmetry, so it could miss a gap that needs orbitals or charges to order, or atoms to pair.", "The remaining notes are on the crystal's structure and ground state.", "A partly filled 5f shell has several states in r²SCAN, and a calculation can end in one that is up to 0.1 eV per atom above the lowest, with another gap and another ranking of the magnetic orders.", "r²SCAN can give a metal moments that are too large, or that the real one lacks, and can choose the wrong order."], "caution": "The crystal's structure or ground state is in some doubt; see the notes after the results.", "structure": {"cell": {"a": 3.894, "b": 5.44, "c": 11.347}, "sites": [["Bi", "4i", 0, 0, 0.336], ["Pu", "2a", 0, 0, 0], ["O", "4h", 0, 0.2672, 0.5], ["O", "8l", 0, 0.242, 0.1565]], "relaxed_in": "r²SCAN", "starting_structure": "a calculated one from the Open Quantum Materials Database"}, "values": {"band_gap_eV": 0.0}, "ground_state": {"method": "r²SCAN", "program": "dft", "energy_above_hull_meV_per_atom": 63, "band_gap_eV": 0.0, "band_gap_with_spin_orbit_eV": 0.0, "magnetic_order": "ferromagnetic"}, "notes_on_the_results": {"notes": ["It isn't counted as a half-metal in HSE06: the minority spin has a gap of 3.02 eV, but the Fermi level lies at or beyond its lower edge.", "The remaining notes are on the crystal's structure and ground state.", "The crystal lies 63 meV per atom above another structure of this formula, one built by analogy with a form of Bi₂MoO₆, in space group Pca2_1.", "The ground state's moments on plutonium are the spins alone, without the orbital moments that spin–orbit coupling brings. The real moments on plutonium, and their order, may be quite different, or they may vanish.", "r²SCAN puts the filled 5f levels of plutonium too high and the empty ones too low, which can close a gap, and then makes its magnetic order unreliable. Such salts are usually insulators, so the real crystal may well have a gap."]}, "run_times": {"this_property": ["HSE06 single point with band energies (9 atoms, 135 k-points, bands at 10 k-points, spin-polarised): 4.8 min on 16 vCPUs (AMD EPYC).", "PBEsol+U single point, 4 runs (9 atoms, 32 k-points, spin-polarised): 7 to 27 s each on 4 vCPUs (Intel Xeon), summing to 57 s.", "PBEsol+U search for the lowest filling of the orbitals (9 atoms, 32 k-points, spin-polarised, light settings): 41 s on 4 vCPUs (Intel Xeon).", "HSE06 single point (9 atoms, 135 k-points, spin-polarised): 66 s on 16 vCPUs (AMD EPYC).", "Together these used 1.7 vCPU-hours."]}}